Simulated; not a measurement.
{"formula": "NaAl11O17", "space_group": "P6_3/mmc", "property": "relaxed structure and ground state", "method": {"name": "r²SCANh", "program": "dft", "in_general": "The crystal is relaxed with density functional theory in a plane-wave PAW code, using r²SCANh, a hybrid of r²SCAN with a tenth of exact exchange, with spin. DFT starts from a learned potential's guess (PET-MAD or PET-OMat) where that lies near the starting structure, and from the starting structure too where the guess goes far. A few collinear magnetic orders are tried wherever a moment survives, and the relaxation keeps the starting symmetry unless such an order lowers it. All this is at 0 K, for perfectly ordered crystals, without zero-point energy, spin–orbit coupling, a Hubbard U or long-range dispersion forces. Here r²SCAN relaxes each crystal first and searches its magnetic orders. r²SCANh then relaxes it again on a coarser k-mesh, and its energy is corrected to the usual mesh by the change that r²SCAN shows between the two. That leaves an error of about 2 meV per atom in an insulator, and up to 20 in a metal. Where both functionals give a crystal no moments and a gap of over 0.15 eV, and r²SCAN shows that the coarser mesh displaces its structure, that is corrected in the same way.", "caveats": ["Real β-alumina has extra Na and O, disordered in its conducting planes. This is the ideal NaAl₁₁O₁₇."]}, "values": {"volume_Å3_per_atom": 10.48, "density_g_per_cm3": 3.23, "formation_energy_eV_per_atom": -3.256, "band_gap_eV": 6.37, "least_direct_gap_eV": 6.37, "magnetic_order": "none"}, "structure": {"cell": {"a": 5.581, "c": 22.529}, "sites": [["Na", "2c", "1/3", "2/3", 0.25], ["Al", "2a", 0, 0, 0], ["Al", "4f", "1/3", "2/3", 0.5248], ["Al", "4f", "1/3", "2/3", 0.6754], ["Al", "12k", 0.1675, 0.335, 0.1067], ["O", "2d", "1/3", "2/3", 0.75], ["O", "4e", 0, 0, 0.1413], ["O", "4f", "1/3", "2/3", 0.0553], ["O", "12k", 0.1571, 0.3142, 0.5498], ["O", "12k", 0.4969, 0.9938, 0.1458]], "relaxed_in": "r²SCANh", "starting_structure": "a calculated one from the Materials Project", "before_relaxation": {"space_group": "P6_3/mmc", "cell": {"a": 5.591, "c": 22.546}, "sites": [["Na", "2c", "1/3", "2/3", 0.25], ["Al", "2a", 0, 0, 0], ["Al", "4f", "1/3", "2/3", 0.525], ["Al", "4f", "1/3", "2/3", 0.6754], ["Al", "12k", 0.1675, 0.335, 0.1068], ["O", "2d", "1/3", "2/3", 0.75], ["O", "4e", 0, 0, 0.1415], ["O", "4f", "1/3", "2/3", 0.0554], ["O", "12k", 0.1571, 0.3142, 0.5499], ["O", "12k", 0.4968, 0.9936, 0.1459]]}}, "notes_on_the_results": {"notes": ["Relaxed NaAl₁₁O₁₇: space group P6_3/mmc, 58 atoms in the primitive cell, 10.48 Å³ per atom, 3.23 g/cm³", "Neighbours: Na has 9 O (6 at 2.83 and 3 at 3.22 Å). Al1 and Al4 have 6 O at 1.80 to 2.03 Å [AlO₆ octahedron, uneven bonds, angles 81 to 101°]. Al2 has 4 O (3 at 1.79 and 1 at 1.81 Å) [AlO₄ tetrahedron]. Al3 has 4 O (1 at 1.68 and 3 at 1.77 Å) [AlO₄ tetrahedron]. O1 has 2 Al at 1.68 Å (180° apart) and 3 Na at 3.22 Å. O2 has 3 Al at 1.80 Å. O3 and O4 have 4 Al at 1.79 to 2.03 Å. O5 has 3 Al (1 at 1.77 and 2 at 1.82 Å) and 1 Na at 2.83 Å. The shortest Al–Al distance is 2.78 Å and Na–Al 3.60 Å.", "Formation energy: −3.256 eV per atom, from bcc Na (space group Im-3m), fcc Al (space group Fm-3m) and O₂ molecules.", "Magnetism: no moments.", "r²SCAN had relaxed the crystal to 10.56 Å³ per atom.", "Band gap (r²SCANh): 6.37 eV, direct, at Γ. On this structure r²SCAN's gap is 5.49 eV, and direct."]}, "run_times": {"this_calculation": ["The learned potential PET-MAD, first guess at the structure, which DFT may not use (58 atoms): 25 s on 4 vCPUs (AMD EPYC).", "r²SCAN single point, 2 runs (58 atoms): 6 s (16 k-points, spin-polarised) and 10 s (98 k-points) on 16 vCPUs (AMD EPYC).", "r²SCAN single point (58 atoms, 9 k-points): 13 s on 4 vCPUs (Intel Xeon).", "r²SCAN relaxation, 2 runs (58 atoms): 11 s (16 k-points, 6 steps) and 17 s (98 k-points, 2 steps) on 16 vCPUs (Intel Xeon).", "r²SCANh relaxation (58 atoms, 9 k-points, 6 steps): 75 s on 16 vCPUs (Intel Xeon).", "r²SCAN single point with band energies (58 atoms, 16 k-points, bands at 24 k-points): 16 s on 16 vCPUs (AMD EPYC).", "r²SCAN single point with band energies (58 atoms, 16 k-points, bands at 3 k-points): 18 s on 4 vCPUs (Intel Xeon).", "r²SCANh single point with band energies (58 atoms, 16 k-points, bands at 1 k-point): 2.3 min on 16 vCPUs (Intel Xeon).", "Together these used 76 vCPU-minutes."]}}